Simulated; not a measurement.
{"formula": "K3Cr2VTe6", "space_group": "C2/m", "property": "electric field gradients and quadrupole couplings", "method": {"name": "r²SCAN+rVV10", "program": "dft", "known_error": "In our tests on 74 crystals, none a known magnet or with a U, 83 quadrupole couplings lay typically 10% from the measured ones, but small ones can be far off, and in four salts with nearly degenerate d orbitals Fe's Mössbauer splittings were mostly 1.6 to 3 times too large."}, "notes": ["Spin–orbit coupling is left out, which can move the gradients at and beside Te. In our tests it moved some heavy elements' by next to nothing, and Bi's in Bi₂Se₃ by over half.", "The gradients are those of the magnetic state, whose order, uneven filling of the orbitals or slight distortion can give a site a gradient or an asymmetry that the structure's symmetry forbids.", "The remaining notes are on the crystal's structure and ground state.", "r²SCAN+rVV10 can give a metal moments that are too large, or that the real one lacks, and can choose the wrong order."], "caution": "Some of these results are doubtful; see the notes after them.", "values": {"sites": null}, "structure": {"cell": {"a": 7.17, "b": 12.241, "c": 8.294, "beta": 106.33}, "sites": [["K", "2a", 0, 0, 0], ["K", "4g", 0, 0.3346, 0], ["Cr", "4h", 0, 0.1667, 0.5], ["V", "2d", 0, 0.5, 0.5], ["Te", "4i", 0.2246, 0, 0.6849], ["Te", "8j", 0.2309, 0.3327, 0.6853]], "relaxed_in": "r²SCAN+rVV10", "starting_structure": "a calculated one from the Alexandria database"}, "ground_state": {"method": "r²SCAN+rVV10", "program": "dft", "energy_above_hull_meV_per_atom": 4, "magnetic_order": "ferromagnetic", "kind_of_order_is_decided_in_this_method": false}, "notes_on_the_results": {"notes": ["The gradients are for atoms at rest. Vzz is the tensor's principal value of largest size, in 10²¹ V/m², and η its asymmetry. C_Q is the size of eQVzz/h, for ⁵¹V, which has spin 7/2 and Q = −52 mb (Stone, IAEA, INDC(NDS)-0833, 2021). A site's number counts its element's sites in the structure's order. None is given as a value, since a gradient at V didn't settle.", "The gradient at V didn't settle, since its Vzz of about −4.38 changes by 8.36 on a coarser mesh of k-points.", "Vzz at other sites: K1 −1.60, K2 −1.55, Cr +0.55, Te1 −11.1 (with η = 0.87, so of unsure sign), Te2 −11.0. Vzz at Cr and Te2 is unsure, since it changes much with the k-points.", "At another element's site that isn't called unsure, a coarser mesh of k-points may change the gradient by up to a quarter, or by 0.04 × 10²¹ V/m² where it is small.", "The remaining notes are on the crystal's structure and ground state.", "The magnetic order is undecided, since the lowest states are too close to rank with confidence.", "The ground state's Fermi level lies about 0.3 eV below a gap of about 0.5 eV, with 1 hole between them for every 12 atoms.", "Spin–orbit coupling takes the ground state's density of states at the Fermi level from 0.22 to 0.30 per eV per atom."]}, "run_times": {"this_property": ["r²SCAN+rVV10 single point with electric field gradients (12 atoms, 567 k-points, spin-polarised): 13 min on 32 vCPUs (Intel Xeon).", "r²SCAN+rVV10 single point with electric field gradients (12 atoms, 240 k-points, spin-polarised): 92 s on 16 vCPUs (Intel Xeon).", "Together these used 7.2 vCPU-hours."]}}